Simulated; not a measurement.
{"material": "amorphous Hf₀.₆B₀.₄O₁.₈ on InGaAs₂", "family": "amorphous insulators on silicon, germanium and other cubic channels", "design": {"channel": "InGaAs2", "host": "Hf", "guest": "B", "share": 0.4, "nitrogen": 0}, "what": "one periodic stack of amorphous Hf₀.₆B₀.₄O₁.₈ and InGaAs₂(001), with two interfaces", "formula": "Ga24Hf33In24As40B22O111", "method": "A stack is periodic, with two abrupt interfaces on InGaAs₂(001), and has no native oxide, interlayer, hydrogen or fixed charge. Both of the channel's faces end in Ga and In. The insulator has just enough extra anions to take the electrons of the faces' cut bonds. The channel is an unstrained, ordered cell of eight atoms, and not a random alloy. The insulator was melted and quenched between the faces by the learned potential PET-MAD, with every mass set to 25 u, under restraints that keep the channel whole, its back bonds free of anions, the anions apart and the film unpolarised. Then r²SCAN relaxed it for up to about eight steps at one k-point, with the channel's inner planes held, and lined up the two sides by the potentials at their atoms. The insulator's edges are medians over 6 cells of the glass alone, which PET-MAD quenched and r²SCAN relaxed. They are from PBE0 with 1/ε∞ of exact exchange, in one snapshot of PET-MAD's zero-point and 300 K vibrations. The channel's edges are HSE06's at r²SCAN's lattice, with the valence edge raised as spin–orbit coupling raises r²SCAN's. The code is our DFT code, but for the channel's lattice and spin–orbit shift and the glass's ε∞, which are VASP's.", "check_against_measurements": {"summary": "This method failed its check, against internal photoemission from one group on 12 channels and photoemission from seven groups on silicon. Between channels, a change in the insulator's conduction edge over the channel's valence edge was 0.68 eV off (root mean square), where 0.5 was allowed and predicting no change gives 0.70. A change of insulator was 0.69 eV off for electrons, against 0.64, and 0.87 for holes, against 0.92. Without silica, both were about twice as far off as predicting no change. Against internal photoemission, the conduction edges of insulators other than silica lay 0.5 eV too low on silicon, on average, and 0.5 eV too high on germanium. Barriers for holes were 0.7 eV too high on average, and Al₂O₃'s and HfO₂'s on silicon 0.9 to 2.3 eV too high. Nine of the alloy channels weren't compared, SiGe among them. The channel's gap, which the barrier for electrons subtracts, is unchecked, as are the density, the permittivity and the bonds.", "properties": {}}, "caveats": ["The potential feels no long-range field, and it sets where the ions near the interface end up, and so the interface's dipole. Melting eight pairs again in r²SCAN moved their mean barriers by up to 0.7 eV, and the standard errors leave that out.", "A stack has a gap if r²SCAN gives it over 0.3 eV at its one k-point. The others are averaged in, and the mean is unsound if they are the majority.", "By our own rule, a cell is partly crystallised if its cations' strongest Bragg peak is over half a perfect crystal's. Glassy ones have 0.15 to 0.4 of it, and some lie between.", "The hybrid's gaps of these glasses can miss those of real films by about 2 eV either way. Silica's is 9.9 eV against a measured 8.9 (Afanas'ev and Stesmans, 2000)."], "against_photoemission": "This very pair wasn't compared. In the check's HfO₂ on InGaAs₂, the insulator's conduction edge over the channel's valence edge is within 0.1 eV of one group's measured value, and the barrier for holes is 0.55 eV above what follows from that group's gap of the insulator. This design may miss by another amount.", "this_stack": {"electron_barrier_ev": 3.289, "hole_barrier_ev": 3.202, "r2scan_gap_at_one_k_point_ev": 1.52}, "mean_of_all_stacks": {"electron_barrier_ev": 3.467, "hole_barrier_ev": 3.024, "percent_with_a_gap": 100.0}, "partly_crystallised": false, "strongest_bragg_peak_of_the_cations": 0.189, "mean_atom_of_the_channel_faces": {"bonds_to_insulator_anions": 2.312, "bonds_to_insulator_cations": 0.0, "bonds_along_the_face": 0.0, "share_with_under_four_bonds": 0.0}, "largest_force_left_ev_angstrom": 0.185, "quench_ps": 13.8, "structure_from_learned_potential": {"lattice_angstrom": [[11.782, 0.0, 0.0], [0.0, 11.782, 0.0], [0.0, 0.0, 32.596]], "sites_fractional": [["Ga", 0.0235, 0.0144, 0.4418], ["In", 0.2325, 0.2511, 0.4652], ["Ga", 0.9627, 0.4706, 0.4441], ["In", 0.2284, 0.7237, 0.4534], ["Ga", 0.5318, 0.0301, 0.448], ["In", 0.7387, 0.2455, 0.4535], ["Ga", 0.4516, 0.4583, 0.4507], ["In", 0.7965, 0.768, 0.4594], ["As", 0.1138, 0.3667, 0.4092], ["As", 0.3798, 0.1353, 0.4119], ["As", 0.1262, 0.8687, 0.4039], ["As", 0.3817, 0.6222, 0.4068], ["As", 0.6018, 0.3685, 0.4081], ["As", 0.8841, 0.1322, 0.4061], ["As", 0.6309, 0.8732, 0.4113], ["As", 0.8895, 0.6326, 0.4047], ["Ga", 0.9996, 0.2506, 0.3609], ["In", 0.2588, 0.0051, 0.3623], ["Ga", 0.0035, 0.7516, 0.3593], ["In", 0.2469, 0.4983, 0.3621], ["Ga", 0.4945, 0.2481, 0.3616], ["In", 0.7523, 0.0004, 0.3621], ["Ga", 0.5032, 0.7496, 0.3633], ["In", 0.7436, 0.5001, 0.3639], ["As", 0.1151, 0.125, 0.3163], ["As", 0.385, 0.375, 0.3163], ["As", 0.1151, 0.625, 0.3163], ["As", 0.385, 0.875, 0.3163], ["As", 0.6151, 0.125, 0.3163], ["As", 0.885, 0.375, 0.3163], ["As", 0.6151, 0.625, 0.3163], ["As", 0.885, 0.875, 0.3163], ["Ga", 0.0, 0.0, 0.2711], ["In", 0.25, 0.25, 0.2711], ["Ga", 0.0, 0.5, 0.2711], ["In", 0.25, 0.75, 0.2711], ["Ga", 0.5, 0.0, 0.2711], ["In", 0.75, 0.25, 0.2711], ["Ga", 0.5, 0.5, 0.2711], ["In", 0.75, 0.75, 0.2711], ["As", 0.1151, 0.375, 0.2259], ["As", 0.385, 0.125, 0.2259], ["As", 0.1151, 0.875, 0.2259], ["As", 0.385, 0.625, 0.2259], ["As", 0.6151, 0.375, 0.2259], ["As", 0.885, 0.125, 0.2259], ["As", 0.6151, 0.875, 0.2259], ["As", 0.885, 0.625, 0.2259], ["Ga", 0.0, 0.25, 0.1807], ["In", 0.25, 0.0, 0.1807], ["Ga", 0.0, 0.75, 0.1807], ["In", 0.25, 0.5, 0.1807], ["Ga", 0.5, 0.25, 0.1807], ["In", 0.75, 0.0, 0.1807], ["Ga", 0.5, 0.75, 0.1807], ["In", 0.75, 0.5, 0.1807], ["As", 0.1151, 0.125, 0.1355], ["As", 0.385, 0.375, 0.1355], ["As", 0.1151, 0.625, 0.1355], ["As", 0.385, 0.875, 0.1355], ["As", 0.6151, 0.125, 0.1355], ["As", 0.885, 0.375, 0.1355], ["As", 0.6151, 0.625, 0.1355], ["As", 0.885, 0.875, 0.1355], ["Ga", 0.0004, 0.0015, 0.091], ["In", 0.2505, 0.2533, 0.0877], ["Ga", 0.9935, 0.5107, 0.0927], ["In", 0.2549, 0.7465, 0.0911], ["Ga", 0.4961, 0.0125, 0.0873], ["In", 0.7548, 0.2407, 0.0898], ["Ga", 0.5005, 0.4958, 0.0908], ["In", 0.749, 0.7521, 0.0892], ["As", 0.1072, 0.3947, 0.0491], ["As", 0.3686, 0.1221, 0.0374], ["As", 0.1203, 0.8766, 0.0471], ["As", 0.3795, 0.6151, 0.0461], ["As", 0.6178, 0.3684, 0.0474], ["As", 0.8898, 0.1165, 0.0434], ["As", 0.6241, 0.8881, 0.0441], ["As", 0.8864, 0.6285, 0.0423], ["Ga", 0.9855, 0.2753, 0.0063], ["In", 0.2219, 0.9733, 0.9852], ["Ga", 0.0073, 0.7597, 0.0002], ["In", 0.2059, 0.5343, 0.9985], ["Ga", 0.4906, 0.2604, 0.9996], ["In", 0.7882, 0.9655, 0.9933], ["Ga", 0.4987, 0.7518, 0.0107], ["In", 0.7771, 0.4677, 0.0038], ["O", 0.8069, 0.1932, 0.7541], ["B", 0.6759, 0.7888, 0.7315], ["Hf", 0.7689, 0.5751, 0.7539], ["O", 0.6105, 0.6759, 0.8473], ["O", 0.1337, 0.8591, 0.9378], ["O", 0.2313, 0.7074, 0.9042], ["B", 0.4682, 0.1255, 0.675], ["O", 0.9689, 0.865, 0.6821], ["O", 0.5411, 0.7807, 0.492], ["O", 0.1681, 0.723, 0.8353], ["O", 0.4046, 0.0894, 0.8641], ["O", 0.6384, 0.5105, 0.7203], ["O", 0.8324, 0.1887, 0.6343], ["B", 0.4454, 0.8373, 0.4966], ["Hf", 0.4964, 0.743, 0.81], ["Hf", 0.987, 0.9583, 0.9191], ["B", 0.3008, 0.387, 0.6129], ["Hf", 0.8683, 0.357, 0.6337], ["O", 0.8926, 0.5581, 0.6354], ["Hf", 0.9266, 0.6844, 0.6795], ["B", 0.9011, 0.6409, 0.6042], ["O", 0.8317, 0.0377, 0.9366], ["O", 0.487, 0.5592, 0.934], ["Hf", 0.8802, 0.9245, 0.7328], ["O", 0.2748, 0.997, 0.5344], ["O", 0.8686, 0.7483, 0.6174], ["B", 0.8342, 0.0798, 0.6446], ["Hf", 0.2383, 0.7163, 0.6927], ["O", 0.2257, 0.5753, 0.4893], ["Hf", 0.5223, 0.6251, 0.7014], ["O", 0.7533, 0.6202, 0.4957], ["O", 0.3418, 0.7878, 0.5033], ["O", 0.9193, 0.9139, 0.4689], ["O", 0.5301, 0.2898, 0.7422], ["B", 0.5702, 0.2601, 0.7818], ["O", 0.9522, 0.1032, 0.8751], ["O", 0.3291, 0.0759, 0.7572], ["O", 0.1121, 0.7561, 0.5095], ["O", 0.1826, 0.2118, 0.7177], ["O", 0.4451, 0.3734, 0.8801], ["O", 0.1097, 0.255, 0.9735], ["O", 0.6859, 0.0449, 0.5677], ["O", 0.6418, 0.7106, 0.7639], ["Hf", 0.617, 0.3356, 0.6902], ["O", 0.6032, 0.6731, 0.98], ["B", 0.4321, 0.9189, 0.9575], ["O", 0.5574, 0.2996, 0.5799], ["B", 0.8097, 0.3069, 0.7437], ["O", 0.583, 0.79, 0.7009], ["O", 0.8378, 0.3922, 0.4628], ["O", 0.9196, 0.3563, 0.858], ["O", 0.5682, 0.1456, 0.79], ["O", 0.6619, 0.4897, 0.8714], ["Hf", 0.1574, 0.2187, 0.654], ["O", 0.7598, 0.5595, 0.8171], ["B", 0.8065, 0.1372, 0.7912], ["Hf", 0.3407, 0.2533, 0.7369], ["Hf", 0.0626, 0.2692, 0.8569], ["O", 0.0041, 0.0336, 0.7457], ["B", 0.587, 0.5827, 0.9566], ["O", 0.7192, 0.2946, 0.5176], ["O", 0.8153, 0.3935, 0.7716], ["O", 0.1549, 0.9479, 0.7968], ["O", 0.136, 0.0472, 0.674], ["Hf", 0.5041, 0.0767, 0.9115], ["O", 0.1003, 0.1125, 0.6037], ["O", 0.3516, 0.3803, 0.4863], ["O", 0.3372, 0.531, 0.8001], ["O", 0.5817, 0.1636, 0.6742], ["Hf", 0.7836, 0.1404, 0.8884], ["O", 0.3895, 0.78, 0.6586], ["B", 0.3836, 0.0307, 0.524], ["O", 0.4214, 0.6667, 0.757], ["B", 0.4024, 0.4858, 0.9507], ["O", 0.6985, 0.9105, 0.7383], ["Hf", 0.4336, 0.0613, 0.8062], ["Hf", 0.5614, 0.4538, 0.6023], ["O", 0.8231, 0.8667, 0.5274], ["O", 0.0936, 0.6637, 0.6756], ["O", 0.7858, 0.1951, 0.8265], ["O", 0.0942, 0.0655, 0.9509], ["O", 0.7124, 0.2929, 0.8933], ["B", 0.3219, 0.8337, 0.6305], ["O", 0.1483, 0.2089, 0.9043], ["O", 0.911, 0.5719, 0.7245], ["O", 0.4596, 0.0103, 0.6784], ["O", 0.4395, 0.1206, 0.5371], ["O", 0.8705, 0.3419, 0.9795], ["Hf", 0.5251, 0.7542, 0.6102], ["O", 0.3585, 0.2624, 0.7985], ["O", 0.4894, 0.9041, 0.8036], ["O", 0.7876, 0.0315, 0.6801], ["B", 0.2557, 0.7223, 0.8625], ["O", 0.2306, 0.301, 0.5965], ["O", 0.1226, 0.0904, 0.4768], ["O", 0.3579, 0.0047, 0.9452], ["O", 0.8856, 0.9957, 0.6185], ["O", 0.955, 0.6213, 0.5686], ["Hf", 0.2273, 0.8158, 0.5508], ["Hf", 0.1264, 0.7872, 0.7821], ["Hf", 0.3414, 0.5296, 0.5328], ["O", 0.6669, 0.4976, 0.9533], ["O", 0.2929, 0.5044, 0.9466], ["O", 0.9638, 0.8203, 0.7723], ["O", 0.9184, 0.8546, 0.968], ["O", 0.611, 0.3393, 0.8072], ["O", 0.1624, 0.2412, 0.531], ["Hf", 0.3367, 0.3925, 0.8346], ["O", 0.6487, 0.77, 0.5675], ["Hf", 0.0886, 0.5945, 0.5316], ["O", 0.4538, 0.3914, 0.9679], ["B", 0.3228, 0.6073, 0.7702], ["B", 0.8987, 0.9394, 0.5095], ["O", 0.4744, 0.6273, 0.5692], ["O", 0.2218, 0.648, 0.7536], ["Hf", 0.7646, 0.3771, 0.8354], ["O", 0.5399, 0.932, 0.9438], ["Hf", 0.109, 0.071, 0.5417], ["O", 0.1993, 0.8559, 0.7272], ["B", 0.3603, 0.4549, 0.6826], ["O", 0.1209, 0.6782, 0.9675], ["O", 0.2797, 0.4007, 0.6532], ["O", 0.1801, 0.4391, 0.5478], ["Hf", 0.6075, 0.1763, 0.5423], ["Hf", 0.6076, 0.646, 0.5244], ["O", 0.7883, 0.3313, 0.7032], ["O", 0.3776, 0.1965, 0.6767], ["B", 0.1638, 0.7468, 0.9345], ["O", 0.8823, 0.3816, 0.5747], ["O", 0.0999, 0.9113, 0.5733], ["O", 0.3649, 0.7312, 0.8484], ["O", 0.2093, 0.8427, 0.6396], ["O", 0.0772, 0.163, 0.8113], ["O", 0.4453, 0.9579, 0.4951], ["O", 0.4827, 0.4296, 0.667], ["Hf", 0.8115, 0.4444, 0.5244], ["O", 0.3708, 0.848, 0.5923], ["O", 0.7863, 0.7421, 0.7162], ["Hf", 0.057, 0.9506, 0.6331], ["O", 0.635, 0.8889, 0.6304], ["O", 0.8376, 0.0247, 0.7932], ["O", 0.4879, 0.5432, 0.4977], ["O", 0.645, 0.0569, 0.8809], ["O", 0.949, 0.0292, 0.5283], ["O", 0.0262, 0.3128, 0.6527], ["O", 0.5482, 0.2137, 0.9466], ["O", 0.3566, 0.5811, 0.6834], ["O", 0.3383, 0.4136, 0.722], ["O", 0.9975, 0.8973, 0.8639], ["B", 0.1868, 0.3273, 0.5569], ["B", 0.1181, 0.1807, 0.9424], ["Hf", 0.6227, 0.9674, 0.6843], ["O", 0.6214, 0.1222, 0.4795], ["Hf", 0.0016, 0.0138, 0.8181], ["Hf", 0.7598, 0.9021, 0.5844], ["O", 0.2357, 0.6508, 0.566], ["O", 0.3897, 0.8371, 0.9827], ["O", 0.1798, 0.3841, 0.8475], ["O", 0.5749, 0.6223, 0.6421], ["B", 0.6742, 0.5823, 0.8463], ["O", 0.6732, 0.509, 0.5586], ["Hf", 0.1709, 0.0333, 0.7365], ["O", 0.6916, 0.3978, 0.6377], ["O", 0.9764, 0.508, 0.4993], ["O", 0.3774, 0.4413, 0.5891], ["Hf", 0.5774, 0.38, 0.9151]]}, "structure_after_r2scan": {"lattice_angstrom": [[11.782, 0.0, 0.0], [0.0, 11.782, 0.0], [0.0, 0.0, 32.596]], "sites_fractional": [["Ga", 0.0192, 0.0086, 0.4409], ["In", 0.2285, 0.2436, 0.4648], ["Ga", 0.9582, 0.4638, 0.4428], ["In", 0.2225, 0.7153, 0.4534], ["Ga", 0.526, 0.0223, 0.4471], ["In", 0.7342, 0.2398, 0.4526], ["Ga", 0.4459, 0.4537, 0.4502], ["In", 0.7897, 0.7622, 0.4592], ["As", 0.1115, 0.3616, 0.4089], ["As", 0.3769, 0.1321, 0.4115], ["As", 0.1238, 0.8633, 0.404], ["As", 0.3795, 0.6197, 0.4071], ["As", 0.598, 0.3655, 0.408], ["As", 0.8821, 0.1296, 0.4057], ["As", 0.6268, 0.8671, 0.4113], ["As", 0.8871, 0.6297, 0.4047], ["Ga", 0.9978, 0.2483, 0.3605], ["In", 0.2556, 0.0016, 0.3624], ["Ga", 0.0007, 0.749, 0.3592], ["In", 0.2445, 0.4957, 0.3623], ["Ga", 0.4923, 0.2457, 0.3612], ["In", 0.7491, 0.9968, 0.3623], ["Ga", 0.5006, 0.7474, 0.3631], ["In", 0.741, 0.4975, 0.3642], ["As", 0.1151, 0.125, 0.3163], ["As", 0.385, 0.375, 0.3163], ["As", 0.1151, 0.625, 0.3163], ["As", 0.385, 0.875, 0.3163], ["As", 0.6151, 0.125, 0.3163], ["As", 0.885, 0.375, 0.3163], ["As", 0.6151, 0.625, 0.3163], ["As", 0.885, 0.875, 0.3163], ["Ga", 0.0, 0.0, 0.2711], ["In", 0.25, 0.25, 0.2711], ["Ga", 0.0, 0.5, 0.2711], ["In", 0.25, 0.75, 0.2711], ["Ga", 0.5, 0.0, 0.2711], ["In", 0.75, 0.25, 0.2711], ["Ga", 0.5, 0.5, 0.2711], ["In", 0.75, 0.75, 0.2711], ["As", 0.1151, 0.375, 0.2259], ["As", 0.385, 0.125, 0.2259], ["As", 0.1151, 0.875, 0.2259], ["As", 0.385, 0.625, 0.2259], ["As", 0.6151, 0.375, 0.2259], ["As", 0.885, 0.125, 0.2259], ["As", 0.6151, 0.875, 0.2259], ["As", 0.885, 0.625, 0.2259], ["Ga", 0.0, 0.25, 0.1807], ["In", 0.25, 0.0, 0.1807], ["Ga", 0.0, 0.75, 0.1807], ["In", 0.25, 0.5, 0.1807], ["Ga", 0.5, 0.25, 0.1807], ["In", 0.75, 0.0, 0.1807], ["Ga", 0.5, 0.75, 0.1807], ["In", 0.75, 0.5, 0.1807], ["As", 0.1151, 0.125, 0.1355], ["As", 0.385, 0.375, 0.1355], ["As", 0.1151, 0.625, 0.1355], ["As", 0.385, 0.875, 0.1355], ["As", 0.6151, 0.125, 0.1355], ["As", 0.885, 0.375, 0.1355], ["As", 0.6151, 0.625, 0.1355], ["As", 0.885, 0.875, 0.1355], ["Ga", 0.9996, 0.9987, 0.0905], ["In", 0.2523, 0.2523, 0.0894], ["Ga", 0.9947, 0.5096, 0.0914], ["In", 0.2523, 0.7502, 0.0898], ["Ga", 0.5008, 0.0047, 0.0885], ["In", 0.7527, 0.2428, 0.0905], ["Ga", 0.5014, 0.4952, 0.0905], ["In", 0.7508, 0.7502, 0.0881], ["As", 0.1157, 0.3924, 0.0492], ["As", 0.3796, 0.1256, 0.0411], ["As", 0.1196, 0.8814, 0.044], ["As", 0.3808, 0.6156, 0.0463], ["As", 0.6214, 0.371, 0.0462], ["As", 0.8844, 0.1149, 0.0447], ["As", 0.6226, 0.8846, 0.0424], ["As", 0.8927, 0.6308, 0.0407], ["Ga", 0.9908, 0.2697, 0.0106], ["In", 0.2187, 0.0241, 0.9938], ["Ga", 0.0133, 0.763, 0.9951], ["In", 0.2139, 0.5335, 0.9987], ["Ga", 0.5001, 0.2542, 0.9997], ["In", 0.7866, 0.9659, 0.9928], ["Ga", 0.4959, 0.7499, 0.0077], ["In", 0.7837, 0.468, 0.0029], ["O", 0.8013, 0.1841, 0.7509], ["B", 0.6703, 0.775, 0.7294], ["Hf", 0.7644, 0.5629, 0.7521], ["O", 0.6064, 0.6658, 0.8463], ["O", 0.0992, 0.8265, 0.9303], ["O", 0.2348, 0.6939, 0.9031], ["B", 0.4661, 0.1114, 0.6745], ["O", 0.9637, 0.852, 0.6802], ["O", 0.5347, 0.7737, 0.4921], ["O", 0.1614, 0.7129, 0.8352], ["O", 0.3905, 0.0794, 0.8635], ["O", 0.6342, 0.4969, 0.7183], ["O", 0.8237, 0.1753, 0.6326], ["B", 0.4381, 0.829, 0.4962], ["Hf", 0.4934, 0.7328, 0.8087], ["Hf", 0.9775, 0.9426, 0.9144], ["B", 0.2923, 0.3774, 0.613], ["Hf", 0.8601, 0.3446, 0.6322], ["O", 0.885, 0.5389, 0.6354], ["Hf", 0.9222, 0.6708, 0.6784], ["B", 0.8921, 0.6212, 0.604], ["O", 0.8236, 0.0294, 0.9338], ["O", 0.4869, 0.5482, 0.9334], ["Hf", 0.8765, 0.9132, 0.731], ["O", 0.2671, 0.9878, 0.5339], ["O", 0.8647, 0.7289, 0.6172], ["B", 0.8278, 0.0671, 0.6433], ["Hf", 0.2326, 0.7015, 0.6918], ["O", 0.2191, 0.5669, 0.4892], ["Hf", 0.5171, 0.6118, 0.7018], ["O", 0.7465, 0.6135, 0.4946], ["O", 0.3351, 0.7786, 0.5036], ["O", 0.9131, 0.9095, 0.4673], ["O", 0.5276, 0.2757, 0.7404], ["B", 0.5652, 0.2481, 0.7803], ["O", 0.9413, 0.0935, 0.8709], ["O", 0.3263, 0.062, 0.7558], ["O", 0.1046, 0.746, 0.5102], ["O", 0.1792, 0.198, 0.7164], ["O", 0.4499, 0.3549, 0.8803], ["O", 0.1152, 0.1852, 0.9863], ["O", 0.6729, 0.038, 0.5658], ["O", 0.6342, 0.6968, 0.7617], ["Hf", 0.611, 0.3241, 0.6881], ["O", 0.601, 0.6683, 0.9779], ["B", 0.4154, 0.9144, 0.9572], ["O", 0.5466, 0.2948, 0.5767], ["B", 0.8029, 0.2976, 0.7406], ["O", 0.5757, 0.778, 0.6995], ["O", 0.834, 0.3854, 0.4622], ["O", 0.92, 0.3585, 0.848], ["O", 0.5633, 0.1335, 0.7888], ["O", 0.6592, 0.4794, 0.8702], ["Hf", 0.1485, 0.2067, 0.6531], ["O", 0.7532, 0.5494, 0.8151], ["B", 0.7999, 0.1288, 0.7881], ["Hf", 0.3362, 0.2404, 0.7358], ["Hf", 0.046, 0.2577, 0.8588], ["O", 0.0011, 0.0218, 0.7444], ["B", 0.5873, 0.5756, 0.9554], ["O", 0.7115, 0.2888, 0.5162], ["O", 0.8042, 0.3837, 0.7685], ["O", 0.1491, 0.9353, 0.7947], ["O", 0.1316, 0.0334, 0.6725], ["Hf", 0.4915, 0.0699, 0.9109], ["O", 0.0915, 0.1023, 0.6029], ["O", 0.3468, 0.3729, 0.4857], ["O", 0.3179, 0.5095, 0.8013], ["O", 0.5805, 0.1468, 0.6731], ["Hf", 0.7716, 0.1253, 0.8852], ["O", 0.3812, 0.7679, 0.6582], ["B", 0.3739, 0.0232, 0.5218], ["O", 0.4181, 0.6411, 0.7595], ["B", 0.4049, 0.4732, 0.9505], ["O", 0.6954, 0.895, 0.7371], ["Hf", 0.4277, 0.052, 0.806], ["Hf", 0.5534, 0.447, 0.6008], ["O", 0.8127, 0.8608, 0.5247], ["O", 0.0892, 0.6493, 0.674], ["O", 0.7794, 0.1861, 0.8235], ["O", 0.1004, 0.0479, 0.9366], ["O", 0.7166, 0.2831, 0.8919], ["B", 0.3159, 0.8203, 0.6292], ["O", 0.0566, 0.2425, 0.9198], ["O", 0.9088, 0.5602, 0.7242], ["O", 0.4542, 0.9965, 0.678], ["O", 0.4284, 0.1163, 0.5331], ["O", 0.8832, 0.3416, 0.9817], ["Hf", 0.5212, 0.7441, 0.6107], ["O", 0.3584, 0.2471, 0.7975], ["O", 0.4822, 0.894, 0.8018], ["O", 0.7855, 0.0189, 0.6794], ["B", 0.252, 0.7094, 0.8612], ["O", 0.2212, 0.2923, 0.5964], ["O", 0.1173, 0.0841, 0.4764], ["O", 0.3471, 0.0093, 0.949], ["O", 0.877, 0.9829, 0.6166], ["O", 0.9396, 0.5984, 0.5672], ["Hf", 0.2202, 0.8066, 0.5511], ["Hf", 0.1204, 0.7745, 0.7815], ["Hf", 0.3342, 0.5211, 0.5324], ["O", 0.6699, 0.4922, 0.9524], ["O", 0.2942, 0.4847, 0.9471], ["O", 0.9586, 0.8046, 0.7686], ["O", 0.9081, 0.8521, 0.9678], ["O", 0.6036, 0.3286, 0.8057], ["O", 0.1562, 0.2327, 0.5306], ["Hf", 0.3367, 0.3718, 0.8361], ["O", 0.6419, 0.7617, 0.5671], ["Hf", 0.0808, 0.5846, 0.532], ["O", 0.4604, 0.3817, 0.9679], ["B", 0.3146, 0.5881, 0.7717], ["B", 0.8905, 0.9343, 0.5077], ["O", 0.4711, 0.6155, 0.57], ["O", 0.2183, 0.6355, 0.7534], ["Hf", 0.7586, 0.3674, 0.8328], ["O", 0.519, 0.9195, 0.9384], ["Hf", 0.1004, 0.0631, 0.5408], ["O", 0.1941, 0.8412, 0.7258], ["B", 0.3555, 0.4425, 0.6824], ["O", 0.1243, 0.6639, 0.9669], ["O", 0.2729, 0.3886, 0.6535], ["O", 0.1723, 0.43, 0.5475], ["Hf", 0.5973, 0.1716, 0.5398], ["Hf", 0.6024, 0.6376, 0.524], ["O", 0.7837, 0.3222, 0.7], ["O", 0.3786, 0.1858, 0.6765], ["B", 0.1557, 0.7279, 0.931], ["O", 0.877, 0.3661, 0.5732], ["O", 0.0905, 0.9029, 0.5717], ["O", 0.3596, 0.7177, 0.8451], ["O", 0.2019, 0.8285, 0.6365], ["O", 0.0782, 0.1524, 0.8127], ["O", 0.436, 0.9496, 0.4935], ["O", 0.4761, 0.417, 0.6658], ["Hf", 0.8084, 0.4374, 0.5239], ["O", 0.3676, 0.8364, 0.5916], ["O", 0.7775, 0.725, 0.7134], ["Hf", 0.0506, 0.9386, 0.6316], ["O", 0.6305, 0.881, 0.6298], ["O", 0.8311, 0.0166, 0.7898], ["O", 0.4805, 0.537, 0.4976], ["O", 0.629, 0.0491, 0.8779], ["O", 0.9392, 0.0234, 0.5273], ["O", 0.0167, 0.2977, 0.6526], ["O", 0.5521, 0.202, 0.9468], ["O", 0.3516, 0.5686, 0.683], ["O", 0.3363, 0.4012, 0.7218], ["O", 0.9823, 0.8867, 0.8583], ["B", 0.1786, 0.3183, 0.5567], ["B", 0.0889, 0.1623, 0.9456], ["Hf", 0.6187, 0.9569, 0.684], ["O", 0.6153, 0.1163, 0.4778], ["Hf", 0.9958, 0.0074, 0.8151], ["Hf", 0.7485, 0.8984, 0.5819], ["O", 0.2283, 0.6413, 0.5665], ["O", 0.3804, 0.8328, 0.9834], ["O", 0.1886, 0.3446, 0.856], ["O", 0.5695, 0.6111, 0.6422], ["B", 0.67, 0.5722, 0.845], ["O", 0.6691, 0.5009, 0.5577], ["Hf", 0.1688, 0.0183, 0.7349], ["O", 0.6829, 0.384, 0.6351], ["O", 0.9734, 0.5003, 0.4977], ["O", 0.3679, 0.4322, 0.589], ["Hf", 0.5817, 0.3699, 0.9153]]}, "definitions": "The barrier for holes is the channel's valence edge less the insulator's, and that for electrons is the insulator's conduction edge less the channel's. By our own rule, the glass's valence edge passes over one filled level for every 20 anions, which in oxides usually puts it 0.2 to 0.7 eV under the highest, and with nitrogen can put it further. Its conduction edge passes over up to as many empty levels that are spread over fewer than ten atoms.", "run_times": ["r²SCAN and HSE06 on the channel's crystal in our DFT code (8 atoms): 279 s on 16 vCPUs (AMD EPYC).", "melt, quench and vibrations of the glass with PET-MAD, 6 runs (112 atoms): 1,293 to 2,456 s each on 4 vCPUs (AMD EPYC, Intel Xeon).", "r²SCAN relaxation of the glass in our DFT code, 6 runs (112 atoms): 254 to 1,064 s each on 16 vCPUs (AMD EPYC, Intel Xeon).", "levels of the glass in our DFT code, once with HSE06 and twice with dielectric-dependent PBE0, 6 runs (112 atoms): 406 to 943 s each on 16 vCPUs (AMD EPYC, Intel Xeon).", "melt and quench of the insulator on the channel with PET-MAD, 10 runs (254 atoms): 772 to 2,108 s each on 16 vCPUs (AMD EPYC, Intel Xeon).", "r²SCAN relaxation of the stack in our DFT code, 10 runs (254 atoms): 382 to 795 s each on 16 vCPUs (Intel Xeon)."]}